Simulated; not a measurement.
{"formula": "KCdPuTe3", "space_group": "Cmcm", "property": "band gap", "method": {"name": "HSE06, without phonons or spin–orbit coupling", "program": "dft", "known_error": "We have no test on such magnets, and in our tests on four magnetic dioxides of actinides HSE06 missed the measured gap by 0.3 eV on average."}, "notes": ["The least direct gap is taken within one spin.", "Spin–orbit coupling, which is left out, splits a partly filled f shell, and may change this gap markedly.", "Coordinates of k are in the reciprocal axes of the conventional cell.", "The remaining notes are on the crystal's structure and ground state.", "A partly filled 5f shell has several states in r²SCAN, and a calculation can end in one that is up to 0.1 eV per atom above the lowest, with another gap and another ranking of the magnetic orders.", "r²SCAN+rVV10 can choose the wrong magnetic order, or give one to a crystal that really has none."], "caution": "The crystal's structure or ground state is in some doubt; see the notes after the results.", "values": {"band_gap_eV": 1.66, "gap_type": "indirect", "valence_top_at": "Γ", "conduction_bottom_at": "zone-boundary point k = (0.5, 0.5, 0)", "least_direct_gap_eV": 1.98, "least_direct_gap_at": "Γ", "band_gap_with_spin_orbit_eV": null}, "structure": {"cell": {"a": 4.529, "b": 15.479, "c": 11.875}, "sites": [["K", "4c", 0, 0.2455, 0.25], ["Cd", "4c", 0, 0.5356, 0.25], ["Pu", "4a", 0, 0, 0], ["Te", "4c", 0, 0.9216, 0.25], ["Te", "8f", 0, 0.3642, 0.5546]], "relaxed_in": "r²SCAN+rVV10", "starting_structure": "a calculated one from the Alexandria database"}, "ground_state": {"method": "r²SCAN+rVV10", "program": "dft", "energy_above_hull_meV_per_atom": 4, "band_gap_eV": 0.42, "band_gap_with_spin_orbit_eV": 0.39, "magnetic_order": "ferromagnetic", "kind_of_order_is_decided_in_this_method": false}, "notes_on_the_results": {"notes": ["Both edges belong to the majority spin.", "HSE06 with spin–orbit coupling isn't set up here for magnets. The change that the coupling makes in r²SCAN+rVV10 would leave a gap of 1.63 eV, but what it does to this partly filled shell there needn't hold in HSE06.", "The remaining notes are on the crystal's structure and ground state.", "The ground state's moments on plutonium are the spins alone, without the orbital moments that spin–orbit coupling brings. The real moments on plutonium, and their order, may be quite different, or they may vanish.", "The magnetic order is undecided, since the lowest states are too close to rank with confidence.", "The gap depends on the order: in r²SCAN+rVV10 and on the same k-points, another state, with opposed spins and no net moment, has a gap that is 0.10 eV wider."]}, "run_times": {"this_property": ["HSE06 single point with band energies, 2 runs (12 atoms, 24 k-points, bands at 6 k-points, spin-polarised): 10 to 13 min each on 16 vCPUs (Intel Xeon).", "PBEsol+U single point, 2 runs (12 atoms, 10 k-points, spin-polarised): 11 to 19 s each on 4 vCPUs (AMD EPYC).", "PBEsol+U search for the lowest filling of the orbitals (12 atoms, 10 k-points, spin-polarised, light settings): 1.9 min on 4 vCPUs (AMD EPYC).", "Together these used 6.4 vCPU-hours."]}}